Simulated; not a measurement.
{"formula": "BaYAuTe3", "space_group": "P2_1/m", "property": "band gap under pressure", "method": {"name": "r²SCAN+rVV10, from cells of slightly less and more volume with the shape and atoms relaxed, at 0 K", "program": "dft", "known_error": "In our tests of r²SCAN on nine mostly stiff crystals without moments, the gap's dE/d ln V was on average 1.0 eV from the measured one and its dE/dP 7 meV per GPa, though a soft crystal's error per GPa can be many times that."}, "notes": ["The slopes leave out spin–orbit coupling, which can change them.", "The remaining notes are on the crystal's structure and ground state.", "Without spin–orbit coupling, a narrow gap in r²SCAN+rVV10 of a compound of Sb, Te, Hg or Tl can be too wide as well as too narrow."], "caution": "Some of these results are doubtful; see the notes after them.", "values": {"gap_slope_with_pressure_meV_per_GPa": -45.0, "gap_slope_with_log_volume_eV": 1.66, "least_direct_gap_slope_with_log_volume_eV": 0.64, "hydrostatic_bulk_modulus_GPa": 36.9}, "structure": {"cell": {"a": 9.077, "b": 4.457, "c": 10.056, "beta": 105.08}, "sites": [["Ba", "2e", 0.1985, 0.25, 0.256], ["Y", "2e", 0.6796, 0.25, 0.1608], ["Au", "2e", 0.0823, 0.25, 0.5861], ["Te", "2e", 0.0978, 0.25, 0.8697], ["Te", "2e", 0.5565, 0.25, 0.8421], ["Te", "2e", 0.7471, 0.25, 0.4711]], "relaxed_in": "r²SCAN+rVV10", "starting_structure": "a calculated one from the Alexandria database"}, "ground_state": {"method": "r²SCAN+rVV10", "program": "dft", "energy_above_hull_meV_per_atom": 18, "band_gap_eV": 0.54, "band_gap_with_spin_orbit_eV": 0.44, "magnetic_order": "none"}, "notes_on_the_results": {"notes": ["With 2% less and more volume (steps of 0.02 in ln V), and the shape and atoms relaxed, the pressure changes by +0.77 and −0.71 GPa, which is a bulk modulus of 36.9 GPa. Each 1% of volume changes a by 0.60%, b by 0.21% and c by 0.17%, and the angles too.", "The r²SCAN+rVV10 gap changes by −36 meV when squeezed and by +31 meV when stretched, so dE/d ln V is 1.66 eV and dE/dP is −45.0 meV per GPa.", "The least direct gap changes by −14 meV when squeezed and by +12 meV when stretched, so its dE/d ln V is 0.64 eV and its dE/dP is −17.3 meV per GPa.", "A slope of under 1 eV in the volume is within the method's error, so even its sign is unsure.", "The remaining notes are on the crystal's structure and ground state.", "The crystal lies 18 meV per atom above another structure of this formula, one from Alexandria in space group Cmcm."]}, "run_times": {"this_property": ["r²SCAN+rVV10 relaxation in a fixed cell, 9 runs (12 atoms, 100 k-points): from 10 s to 46 s (both of those: 3 steps) on 16 vCPUs, summing to 4.9 min.", "r²SCAN+rVV10 single point with band energies, 3 runs (12 atoms, 60 k-points, bands at 34 k-points): 6 to 8 s each on 16 vCPUs (AMD EPYC), summing to 20 s.", "Together these used 84 vCPU-minutes."]}}